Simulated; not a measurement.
{"formula": "ZnO", "space_group": "P6_3mc", "property": "point defect", "of": {"defect": "interstitial N"}, "method": {"name": "DD-RSH-CAM supercell at one k-point, with the atoms relaxed from where r²SCAN left them after a search in PBEsol, and corrected for its size, with r²SCAN's changes of energy in a larger supercell of 140 atoms", "program": "VASP 6.6.1, with our DFT code for the band gap and the permittivities, and pydefect 0.10.1 for the correction", "known_error": "This sort of defect wasn't checked systematically, but donors' levels deeper than 0.1 eV were 0.4 eV from measured ones on average, and anion vacancies' 0.2 eV; those tests had no larger supercell and no relaxation in the hybrid. This method failed a later check on impurities of many sorts, though it would have passed without the cases in Ge. It missed 6 of 24 measured levels, and we allowed at most a fifth. With each missed one put at a band edge, it was off by 19% of the gap on average, and a guess of mid-gap by 28%. That leaves out 82 more, which it hadn't settled or hadn't been run for. Of the 17 in hosts other than Ge it missed 3, and was off by 14%, against that guess's 25%."}, "notes": ["Charges from +3 to −3 were calculated, in a supercell of 72 atoms whose images lie 9.7 Å apart. There, at one mean-value k-point, away from Γ, VASP relaxed 25 defect structures with PBEsol, and then, with r²SCAN, the best at each charge that the defect held. A relaxation stops, often at its first step in the second functional, once it is predicted to gain under 4 meV more in the first or 8 meV in the second, and that gain is counted. One that runs out of steps may have up to 50 meV left. The size correction (after Kumagai and Oba) uses a static permittivity of 8.8 to 9.7 by axis.", "The search stops at a charge of +3, though the defect has more electrons to lose. So a level may be missing where the Fermi level is low.", "Each charge's spin was chosen at a k-point that splits degenerate levels, and in PBEsol unless another came close there, so a higher one may be the true one. Only its likeliest places were calculated, so a lower one may have been missed. Only the nearest neighbours are listed, so longer bonds may be left out.", "In our tests on nine oxides of Zn, Cd or main-group metals, DD-RSH-CAM's gap was always wider than the measured one, by 0.7 eV on average. So this gap may be too wide, and levels may lie nearer one edge or both than is given.", "The remaining notes are on the crystal's structure and ground state.", "The gap of an oxide of Zn, Cd, In or tetravalent Sn in r²SCAN is often half the real one."], "values": {"host_band_gap_eV": 3.92, "stable_charges": [3, 1, 0], "further_charges_may_be_stable": true, "transition_levels": [{"charges": "+3/+1", "above_valence_band_eV": 1.16, "below_conduction_band_eV": 2.76}, {"charges": "+1/0", "above_valence_band_eV": 3.11, "below_conduction_band_eV": 0.82}]}, "structure": {"cell": {"a": 3.235, "c": 5.212}, "sites": [["Zn", "2b", "1/3", "2/3", 0], ["O", "2b", "1/3", "2/3", 0.3795]], "relaxed_in": "r²SCAN", "starting_structure": "a measured one from the Crystallography Open Database"}, "ground_state": {"method": "r²SCAN", "program": "our DFT code", "energy_above_hull_meV_per_atom": 0, "magnetic_order": "none"}, "notes_on_the_results": {"notes": ["VASP then relaxed the perfect cell and seven of the defect's structures in DD-RSH-CAM, on the same lattice. The perfect cell's atoms moved by up to 0.01 Å, which gained 0.01 eV, and the defect's structures were given the same moves beforehand. The valence-band top is the perfect cell's highest level, moved by r²SCAN's step from its k-point to the true top, and the gap of 3.9 eV is DD-RSH-CAM's by our DFT code. DD-RSH-CAM's share of exact exchange falls from 100% at short range to 23% at long range, which is the inverse of the crystal's electronic permittivity, and is half way between at 0.3 Å.", "With r²SCAN, VASP also relaxed the states that are stable or nearly so in a larger supercell, of 140 atoms whose images lie 12.4 Å apart, and corrected them likewise. That changed their energies by −0.30 eV at +3, −0.07 eV at +2, −0.12 eV at +1 and −0.08 eV at 0. DD-RSH-CAM wasn't run in that cell, and its energies at those charges are given the same changes.", "As the Fermi level rises through the gap, the defect's charge goes from +3 to +1, then 0. (+3/+1) lies 1.16 eV above the valence-band top and 2.76 eV below the conduction-band bottom. It takes more than one electron at once (negative U), and there the charge +2 lies 0.19 eV higher. (+1/0) lies 3.11 eV above the valence-band top and 0.82 eV below the conduction-band bottom. No negative state was found to be stable in the gap.", "Counting from the valence-band top, the study from r²SCAN's energies, in HSE06's gap of 2.5 eV, has (+3/+1) at 0.13 eV; (+1/0) at 1.96 eV. That puts (+3/+1) 2.40 eV and (+1/0) 0.56 eV below HSE06's conduction-band bottom.", "At a charge of 0, with one unpaired electron and 70% of the atoms' spin on one N, it has 1 O at 1.35 Å, and one O atom has moved 0.8 Å away from it. At a charge of +1, with two unpaired electrons and 88% of the atoms' spin on one N and one O, it has 1 O at 1.24 Å, and one O atom has moved 0.7 Å away from it. At a charge of +3, it has 2 O at 1.23 Å, and one Zn atom has moved 1.2 Å away from it.", "The defect's own relaxation in DD-RSH-CAM gained 0.17 eV at +3, 0.08 eV at +2, 0.07 eV at +1, 0.04 eV at 0, 0.08 eV at −1, 0.10 eV at −2 and 0.18 eV at −3.", "The following capture's numbers are only for information, and aren't settled, since one of its two states isn't counted as stable. At a charge of +3 the defect can capture an electron from the conduction-band bottom, which frees 2.56 eV. The atoms then move, by 3.4 amu^½ Å in mass-weighted distance, and give 1.59 eV to phonons, so the emission peaks at 0.98 eV. Of that relaxation, 0.22 eV is the correction for the cell's size, mostly for the ions' polarisation beyond it. The motion and its forces are only those within the cell. By the forces that set off that motion, the phonons' mean energy is 123 meV, and so the Huang–Rhys factor is 13. That makes the band 1.04 eV wide at half its height in the cold, and 1.05 eV at 300 K. The two states' parabolas cross 0.15 eV up, which is the classical barrier to capture without light. Any error in DD-RSH-CAM's gap passes into these energies. This capture is at the level (+3/+2), 1.36 eV above the valence-band top and 2.56 eV below the conduction-band bottom. That isn't among the levels above, since the state at a charge of +2 misses being stable by 0.19 eV where it comes nearest. In that state, with one unpaired electron and 67% of the atoms' spin on one N, it has 2 O at 1.32 to 1.35 Å, and one Zn atom has moved 1.1 Å away from it.", "The functionals r²SCAN, HSE06 and DD-RSH-CAM agree that this defect can turn positive (a donor level), and that it is stable at a charge of +3, +1 and 0. A level counts here however deep it is, and needn't dope the crystal. Further charges may be stable in each. Of the levels that can be compared, (+3/+1) differs most: r²SCAN, HSE06 and DD-RSH-CAM put it 5%, 10% and 30% of the way up their gaps, and differ by 25% of the gap. These results aren't independent: each hybrid starts from r²SCAN's structures and spins and tries no other charge, and r²SCAN takes HSE06's band edges.", "Across a series of dopants between the atoms in this crystal, r²SCAN and HSE06 agree on the trend of the levels that both give as values. Among 7 dopants, 15 pairs of those levels have the same charges and lie at least 5% of the gap apart in some functional, and both put 15 of these pairs in the same order. That leaves out any level that one of them doesn't settle, on which they may agree less. On whether a dopant can turn positive, negative, both or neither anywhere in the gap, they agree for 7 of the 7 whose stable charges both give. DD-RSH-CAM has too few of those levels to be compared."]}, "run_times": {"this_property": ["Our DFT code, r²SCAN DFPT permittivity and Born charges with their ground state (4 atoms, 600 k-points, further k-points of its own for the field's response): 21 s on 4 vCPUs (Intel Xeon).", "Our DFT code, RPA@r²SCAN dielectric matrix at one q-point with its ground state (4 atoms, 18 k-points, 424 empty bands, 150 eV screening cutoff): 4 s on 4 vCPUs (Intel Xeon).", "Our DFT code, DD-RSH-CAM single point (4 atoms, 405 k-points): 11 s on 16 vCPUs (Intel Xeon).", "Our DFT code, DD-RSH-CAM's screened stand-in single point with band energies (4 atoms, 405 k-points, bands at 1 k-point): 10 s on 16 vCPUs (Intel Xeon).", "Our DFT code, r²SCAN single point (4 atoms, 245 k-points): 4 s on 4 vCPUs (Intel Xeon Platinum 8488C).", "Our DFT code, HSE06 single point with band energies (4 atoms, 405 k-points, bands at 1 k-point): 16 s on 16 vCPUs (AMD EPYC).", "Our DFT code, r²SCAN single point with band energies (4 atoms, 486 k-points, bands at 4 k-points): 6 s on 4 vCPUs (Intel Xeon Platinum 8488C).", "Our DFT code, r²SCAN DFPT Γ-point phonons, permittivity and Born charges with their ground state (4 atoms, 600 k-points, further k-points of its own for the field's response): 44 s on 4 vCPUs (Intel Xeon).", "pydefect, finite-size charge corrections, 41 runs: 1 to 3 s each on 4 vCPUs, summing to 94 s.", "Its runs, timed or not, include those on the perfect crystal, and the semilocal search for the defect's structures."]}}